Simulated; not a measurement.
{"formula": "BN", "space_group": "P6_3/mmc", "property": "point defect", "of": {"defect": "Re on B's site"}, "method": {"name": "r²SCAN+rVV10 supercell at one k-point, searched from several starting structures in PBEsol, relaxed in VASP, given its energies by single points in our DFT code, corrected for its size, and set against HSE06's band edges, with VASP's changes of energy in a larger supercell of 200 atoms", "program": "VASP 6.6.1 for the supercells' structures, with our DFT code for their energies, our DFT code for the band edges and the permittivity, and pydefect 0.10.1 for the correction", "known_error": "Twenty-nine levels of Ti to Cu, nearly all in tetrahedral semiconductors, were 0.2 eV from measured ones on average, but both in gaps of over 3.5 eV were 0.8 too high; formation energies were 0.5 eV off for Schottky and Frenkel pairs, nearly all in halides, and a like calculation of neutral oxygen vacancies was 0.8 eV off; those tests had no larger supercell and no 4d or 5d guest. All those tests but the oxygen vacancies' had VASP's energies for the supercells, and not our DFT code's. The cells weren't relaxed again in our DFT code, which would usually change the energies only slightly. A capture's relaxation and emission peak are more sensitive to that."}, "notes": ["Charges from +4 to −4 were calculated, in a supercell of 96 atoms whose images lie 9.9 Å apart. There, at one mean-value k-point, away from Γ, VASP relaxed 29 defect structures with PBEsol, and then, with r²SCAN+rVV10, the best at each charge that the defect held. A relaxation stops, often at its first step in the second functional, once it is predicted to gain under 4 meV more in the first or 8 meV in the second, and that gain is counted. One that runs out of steps may have up to 50 meV left. The size correction (after Kumagai and Oba) uses a static permittivity of 3.2 to 6.3 by axis.", "Spin–orbit coupling is left out, though it is strong in the 5d shell of Re, so any level or spin that involves that shell is less sure.", "The remaining notes are on the crystal's structure and ground state.", "The gap in r²SCAN+rVV10 is typically 20 to 30% too narrow, by our tests."], "caution": "Some of these results are doubtful; see the notes after them.", "values": {"host_band_gap_eV": 5.52, "stable_charges": [2, 1, 0, -1, -2, -3], "transition_levels": [{"charges": "+2/+1", "above_valence_band_eV": 1.2, "below_conduction_band_eV": 4.32}, {"charges": "+1/0", "above_valence_band_eV": 2.27, "below_conduction_band_eV": 3.24}, {"charges": "0/-1", "above_valence_band_eV": 3.96, "below_conduction_band_eV": 1.56}, {"charges": "-1/-2", "above_valence_band_eV": 5.1, "below_conduction_band_eV": 0.42}, {"charges": "-2/-3", "above_valence_band_eV": 5.35, "below_conduction_band_eV": 0.17}], "formation_energy_with_fermi_level_at_valence_band_top_eV": {"+3": 4.03, "+2": 3.04, "+1": 4.24, "0": 6.52, "-1": 10.48, "-2": 15.58, "-3": 20.93}, "formation_energy_with_fermi_level_in_mid_gap_eV": 6.52, "growth_for_these_energies": {"favours_the_defect": "most", "chemical_potentials_from_elements_at_0_K_eV": {"Re": 0.0, "B": -1.79}, "in_equilibrium_with": ["N₂ gas at 1000 K and 1 bar", "elemental Re"]}, "unpaired_electrons": {"+2": 2, "+1": 1, "0": 0, "-1": 1, "-2": null, "-3": 1}, "capture_of_a_carrier": {"charge_before": 1, "captures": "electron", "zero_phonon_line_eV": 3.24, "relaxation_energy_eV": 0.45, "mean_phonon_energy_meV": 107, "huang_rhys_factor": null, "classical_barrier_to_nonradiative_capture_eV": null, "emission_peak_if_radiative_eV": 2.79, "emission_width_at_300_K_eV": 0.53}}, "structure": {"cell": {"a": 2.501, "c": 6.526}, "sites": [["B", "2c", "1/3", "2/3", 0.25], ["N", "2d", "1/3", "2/3", 0.75]], "relaxed_in": "r²SCAN+rVV10", "starting_structure": "a measured one from the Crystallography Open Database"}, "ground_state": {"method": "r²SCAN+rVV10", "program": "our DFT code", "energy_above_hull_meV_per_atom": 0, "magnetic_order": "none"}, "notes_on_the_results": {"notes": ["Aligned by the mean electrostatic potential, HSE06's valence-band top lies 0.54 eV below r²SCAN+rVV10's, and its conduction-band bottom 0.23 eV above r²SCAN+rVV10's, whose gap is 4.76 eV with the supercell's settings. Unless it is said below, a deep level stays put while those edges move, so its depth changes by that edge's shift.", "The formation energies and levels are from single points in our DFT code with r²SCAN+rVV10, at the same k-point, on the structures that VASP relaxed: the perfect cell's and the defect's at charges of +4, +3, +2, +1, 0, −1, −2, −3 and −4. The elements' energies are our DFT code's too, as the chemical potentials are. The structures, the spins, the orbitals that decide which states count, the changes in the larger supercell and the relaxation that follows a capture are VASP's. So are r²SCAN's own gap and band edges above.", "With r²SCAN+rVV10, VASP also relaxed the states that are stable or nearly so in a larger supercell, of 200 atoms whose images lie 12.5 Å apart, and corrected them likewise. That changed their energies by −0.05 eV at +2, −0.02 eV at +1, −0.03 eV at 0, −0.12 eV at −1, −0.06 eV at −2 and −0.14 eV at −3. The results include those changes, while the structures, the relaxation that follows a capture and any other state's energy are the first cell's. Counting from the valence-band top, the first cell alone gave (+2/+1) at 1.17 eV; (+1/0) at 2.29 eV; (0/−1) at 4.06 eV; (−1/−2) at 5.03 eV; (−2/−3) at 5.43 eV.", "At a charge of +2, with two unpaired electrons and 80% of the atoms' spin on one Re, it has 4 N at 1.87 to 2.14 Å, where B had 3 N at 1.44 Å, and lies 1.2 Å off the site. At a charge of +1, with one unpaired electron and 81% of the atoms' spin on one Re, it has 4 N at 1.90 to 2.15 Å, where B had 3 N at 1.44 Å, and lies 1.3 Å off the site. At a charge of 0, it has 4 N at 1.93 to 2.19 Å, where B had 3 N at 1.44 Å, and lies 1.4 Å off the site. At a charge of −1, with one unpaired electron and 82% of the atoms' spin on one Re, it has 4 N at 1.98 to 2.15 Å and 3 B at 2.34 to 2.38 Å, where B had 3 N at 1.44 Å, and lies 1.5 Å off the site. At a charge of −2, it has 4 N at 2.05 Å and 3 B at 2.25 Å, where B had 3 N at 1.44 Å, and lies 1.5 Å off the site.", "At a charge of +1 the defect can capture an electron from the conduction-band bottom, which frees 3.24 eV. The atoms then move, by 1.9 amu^½ Å in mass-weighted distance, and give 0.45 eV to phonons, so the emission peaks at 2.79 eV. Of that relaxation, 0.12 eV is the correction for the cell's size, mostly for the ions' polarisation beyond it. The motion and its forces are only those within the cell. By the forces that set off that motion, the phonons' mean energy is 107 meV. That makes the band 0.52 eV wide at half its height in the cold, and 0.53 eV at 300 K. The classical barrier to capture and the Huang–Rhys factor are too sensitive to the small forces that were left on the initial structure to be given. Any error in HSE06's gap passes into these energies. Stiff modes rule the phonons' mean energy, and far softer ones the atoms' motion, so a Huang–Rhys factor made from that energy couldn't be trusted. This isn't the light of a transition within Re's own d or f shells, which wasn't calculated. In our tests in GaN, this method's emission peaks were 0.15 to 0.9 eV too low.", "At a charge of −4 at least one starting structure didn't settle, or rearranged the whole cell, and is left out. Where Re has a partly filled d or f shell, its levels are less sure, since r²SCAN misplaces such a shell. The spin isn't settled, since in the first supercell, with two unpaired electrons the charge of −2 lies only about 0.08 eV higher than with none. That near the conduction-band bottom, and at so high a charge, (−2/−3) may not lie in the gap at all, given the error of the correction for the cell's size.", "With the Fermi level at the valence-band top, the formation energy is 5.79 eV at a charge of +4 and 27.88 eV at −4. By these runs those charges are never stable, and in a larger cell the defect may not keep them.", "N₂ is taken as no richer than at 1000 K and 1 bar, and all else is at 0 K. The supercell's shape and volume were held, and the strain around this Re reaches its images, so the formation energies may be too high or too low.", "The size correction reaches 3.7 eV in the first supercell, so the energy at a charge of +3, +2 and −3 is less sure. The level (−2/−3) lies inside r²SCAN's own conduction band, and would leave the gap if it moved with that edge to HSE06's. Its structure at a charge of −3 isn't described here, and may differ by bonds that are broken or made. Each charge's spin was chosen at a k-point that splits degenerate levels, and in PBEsol unless another came close there, so a higher one may be the true one. Only the nearest neighbours are listed, so longer bonds may be left out. HSE06 often makes so wide a gap too narrow, by a few tenths of an eV or, in the widest, by over 2 eV, so levels may lie further from one edge or both than is given, and one just inside the true gap may be missed. The edges' error also passes into the formation energies of charged states, and of those with a shallow or localised carrier.", "This defect has settled charges or levels only in r²SCAN+rVV10, so no other functional confirms them."]}, "run_times": {"this_property": ["Our DFT code, r²SCAN single point, 2 runs (4 atoms): 3 s (324 k-points) and 7 s (1,350 k-points) on 4 vCPUs.", "Our DFT code, r²SCAN single point with band energies, 4 runs (4 atoms): from 2 s (720 k-points, bands at 4 k-points) to 4 s (324 k-points, bands at 140 k-points) on 4 vCPUs, summing to 12 s.", "Our DFT code, HSE06 single point with band energies (4 atoms, 192 k-points, bands at 6 k-points): 12 s on 16 vCPUs (AMD EPYC).", "Our DFT code, r²SCAN DFPT Γ-point phonons, permittivity and Born charges with their ground state (4 atoms, 324 k-points, further k-points of its own for the field's response): 8 s on 4 vCPUs (Intel Xeon 6975P-C).", "pydefect, finite-size charge corrections, 41 runs: 2 to 4 s each on 4 vCPUs (AMD EPYC), summing to 1.8 min.", "Our DFT code, r²SCAN+rVV10 single point, 10 runs (96 atoms, 1 k-point): from 16 s (charged cell) to 1.7 min (spin-polarised, charged cell) on 4 vCPUs (Intel Xeon), summing to 8.1 min.", "Our DFT code, r²SCAN+rVV10 single point with band energies (4 atoms, 720 k-points, bands at 4 k-points): 6 s on 4 vCPUs (Intel Xeon).", "Its runs, timed or not, include those on the perfect crystal, and any on an element, but not those behind its hull of competing phases."]}}